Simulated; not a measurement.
{"material": "amorphous La₀.₉Sc₀.₁O₁.₅ on GaN", "family": "amorphous insulators on GaN and silicon carbide", "design": {"channel": "GaN", "host": "La", "guest": "Sc", "share": 0.1, "nitrogen": 0}, "what": "one cell of amorphous La₀.₉Sc₀.₁O₁.₅", "formula": "La34Sc4O57", "method": "Quenched from the melt with the learned potential PET-MAD, which also gave the vibrations, and relaxed with its cell in r²SCAN (our DFT code). The gap with vibrations is from one snapshot, so its difference from the gap at rest is noisy. A gap is at Γ. It passes over one filled level for every 20 anions, and up to as many empty ones that are spread over fewer than ten atoms. The optical permittivity is from r²SCAN in VASP.", "check_against_measurements": {"summary": "Barriers for holes were compared with 18 photoemission values from three groups, mostly of simple oxides on GaN. A change of insulator within one group's values was 0.63 eV off, against 1.03 eV for predicting no change, but among the metal oxides alone it was hardly better than predicting no change. Barriers for electrons failed the same check (1.6 eV off, no better than no change), and oxynitrides, the interface's own dipole and the other properties are unchecked.", "properties": {"barrier for holes": {"bar": "missed, with an error in a change of 0.63 eV, where 0.5 was allowed and predicting no change gives 1.03", "least_change_taken_as_resolved": "0.65 eV"}}, "failed": {"barrier for electrons": "an error in a change of 1.63 eV, against a bar of 0.50 and 1.60 for predicting no change"}}, "known_limit": "Against 12 measured cases on GaN and SiC, ten of this method's conduction edges were within about 0.8 eV, as often high as low. MgO's was about 3 eV too low, and that of an oxide of Al and Ti 1.5 eV too high. So a change in the barrier for electrons between insulators was no better than predicting none.", "caveats": ["By our own rule, a cell is partly crystallised if its cations' strongest Bragg peak is over half a perfect crystal's. Glassy ones have 0.15 to 0.4 of it, and some lie between.", "The hybrid's gaps of these glasses can miss those of real films by about 2 eV either way. Silica's is 9.9 eV against a measured 8.9 (Afanas'ev and Stesmans, 2000), and MgO's barriers on GaN are 2.3 eV for holes and 0.1 for electrons, against a measured 1.2 and 2.8 (Supardan and colleagues, 2019)."], "quench_ps": 14.1, "partly_crystallised": false, "density_g_cm3": 5.376, "optical_permittivity_zz": 3.921, "gap_ev": {"r2scan": 3.433, "hse06": 4.371, "dielectric_dependent_pbe0": 5.149, "dielectric_dependent_pbe0_with_vibrations": 4.908}, "cations": {"La": {"anions_around": 6.147, "median_bond_angstrom": 2.45}, "Sc": {"anions_around": 5.25, "median_bond_angstrom": 2.094}}, "largest_force_left_ev_angstrom": 0.04, "structure_from_learned_potential": {"lattice_angstrom": [[12.112, 0.0, 0.0], [0.0, 12.112, 0.0], [0.0, 0.0, 12.112]], "sites_fractional": [["La", 0.8117, 0.8278, 0.3369], ["La", 0.481, 0.4813, 0.0035], ["O", 0.9629, 0.9161, 0.0823], ["La", 0.4427, 0.3165, 0.2704], ["O", 0.0857, 0.7784, 0.5274], ["O", 0.8302, 0.4875, 0.0729], ["O", 0.6025, 0.3665, 0.912], ["La", 0.5934, 0.9564, 0.7949], ["O", 0.4549, 0.1296, 0.345], ["La", 0.2751, 0.4275, 0.6107], ["O", 0.2518, 0.0429, 0.8546], ["O", 0.3723, 0.3785, 0.106], ["La", 0.0002, 0.6137, 0.4384], ["O", 0.0021, 0.2595, 0.1909], ["O", 0.9487, 0.0528, 0.6304], ["O", 0.8703, 0.4991, 0.5179], ["O", 0.0733, 0.8489, 0.7677], ["O", 0.5916, 0.015, 0.0013], ["O", 0.268, 0.9165, 0.4306], ["Sc", 0.0997, 0.6898, 0.6943], ["La", 0.5084, 0.7491, 0.2323], ["O", 0.5992, 0.1598, 0.8122], ["La", 0.6132, 0.3444, 0.7061], ["O", 0.444, 0.0403, 0.6794], ["La", 0.0885, 0.9707, 0.498], ["O", 0.7994, 0.0588, 0.1763], ["La", 0.0922, 0.1814, 0.7298], ["O", 0.6229, 0.756, 0.7097], ["O", 0.5609, 0.6122, 0.1128], ["Sc", 0.5967, 0.1918, 0.9799], ["La", 0.7764, 0.9239, 0.0433], ["La", 0.7286, 0.5687, 0.2166], ["La", 0.2911, 0.9187, 0.7067], ["La", 0.9725, 0.4483, 0.6758], ["O", 0.4236, 0.8594, 0.8518], ["O", 0.7907, 0.9373, 0.8496], ["O", 0.2287, 0.3172, 0.8111], ["La", 0.2293, 0.25, 0.0648], ["O", 0.6216, 0.6924, 0.3974], ["O", 0.0953, 0.3209, 0.585], ["O", 0.086, 0.4757, 0.3299], ["La", 0.4388, 0.6785, 0.7421], ["La", 0.6027, 0.0501, 0.2421], ["La", 0.8197, 0.1332, 0.7915], ["O", 0.4377, 0.9279, 0.1875], ["O", 0.8895, 0.6573, 0.2794], ["O", 0.8004, 0.7921, 0.5269], ["La", 0.886, 0.8642, 0.6923], ["O", 0.2012, 0.0339, 0.1003], ["O", 0.6206, 0.4858, 0.5627], ["O", 0.433, 0.2931, 0.6507], ["O", 0.137, 0.4209, 0.0275], ["O", 0.5795, 0.4519, 0.3345], ["La", 0.1313, 0.2929, 0.3831], ["La", 0.3818, 0.1858, 0.803], ["Sc", 0.2053, 0.4665, 0.8849], ["O", 0.1419, 0.5647, 0.566], ["O", 0.2615, 0.7253, 0.7009], ["O", 0.9313, 0.2981, 0.7898], ["O", 0.7452, 0.2464, 0.6086], ["O", 0.594, 0.2305, 0.1503], ["La", 0.3903, 0.9778, 0.0064], ["La", 0.7364, 0.3743, 0.4454], ["La", 0.7474, 0.6216, 0.6284], ["La", 0.3866, 0.1481, 0.5268], ["Sc", 0.5181, 0.5642, 0.444], ["O", 0.9301, 0.9748, 0.3772], ["O", 0.3117, 0.3206, 0.4521], ["O", 0.36, 0.5319, 0.8638], ["O", 0.4, 0.6471, 0.3513], ["O", 0.9305, 0.6656, 0.6817], ["O", 0.687, 0.8236, 0.1866], ["O", 0.1027, 0.544, 0.7911], ["O", 0.8244, 0.4164, 0.2821], ["La", 0.9974, 0.0568, 0.2104], ["La", 0.0042, 0.4611, 0.1655], ["La", 0.0873, 0.9486, 0.9383], ["La", 0.7905, 0.2559, 0.1782], ["O", 0.7675, 0.213, 0.974], ["O", 0.7662, 0.4765, 0.7529], ["O", 0.1217, 0.0979, 0.3584], ["O", 0.7097, 0.9868, 0.6402], ["O", 0.2652, 0.232, 0.2414], ["O", 0.2202, 0.0895, 0.6119], ["La", 0.8042, 0.3965, 0.9154], ["La", 0.2909, 0.0308, 0.279], ["O", 0.6711, 0.9628, 0.3955], ["La", 0.7938, 0.0856, 0.4961], ["O", 0.4138, 0.1698, 0.9887], ["La", 0.2844, 0.7202, 0.4885], ["La", 0.6007, 0.8517, 0.5349], ["O", 0.4017, 0.5693, 0.5736], ["O", 0.9959, 0.0876, 0.872], ["O", 0.7271, 0.201, 0.3539], ["O", 0.4252, 0.8102, 0.5893]]}, "structure_after_r2scan": {"lattice_angstrom": [[11.98, -0.003, 0.308], [-0.003, 12.019, -0.289], [0.308, -0.289, 12.487]], "sites_fractional": [["La", 0.8123, 0.8181, 0.3312], ["La", 0.4695, 0.4918, 0.0095], ["O", 0.9628, 0.9135, 0.0742], ["La", 0.4451, 0.3155, 0.2691], ["O", 0.0817, 0.787, 0.5464], ["O", 0.8309, 0.4726, 0.082], ["O", 0.5939, 0.3712, 0.9206], ["La", 0.594, 0.9572, 0.7917], ["O", 0.4547, 0.1283, 0.3472], ["La", 0.2752, 0.429, 0.6161], ["O", 0.2411, 0.0617, 0.8459], ["O", 0.3747, 0.3822, 0.1142], ["La", 0.9932, 0.619, 0.4519], ["O", 0.014, 0.2551, 0.1774], ["O", 0.9525, 0.0508, 0.6263], ["O", 0.8713, 0.4907, 0.522], ["O", 0.067, 0.8433, 0.7781], ["O", 0.5925, 0.0161, 0.9916], ["O", 0.2536, 0.8952, 0.3956], ["Sc", 0.0991, 0.6866, 0.6995], ["La", 0.5063, 0.7535, 0.2396], ["O", 0.6052, 0.1636, 0.8161], ["La", 0.6155, 0.3463, 0.7092], ["O", 0.4449, 0.0483, 0.6836], ["La", 0.0901, 0.9707, 0.4856], ["O", 0.8035, 0.0622, 0.1629], ["La", 0.0963, 0.18, 0.7297], ["O", 0.6118, 0.756, 0.7063], ["O", 0.5643, 0.6104, 0.124], ["Sc", 0.593, 0.1939, 0.9848], ["La", 0.7765, 0.9219, 0.0351], ["La", 0.7238, 0.5581, 0.2268], ["La", 0.2911, 0.9257, 0.7053], ["La", 0.9683, 0.4445, 0.6753], ["O", 0.4164, 0.8651, 0.8476], ["O", 0.7897, 0.9333, 0.8449], ["O", 0.2277, 0.3212, 0.805], ["La", 0.2218, 0.2563, 0.0776], ["O", 0.6267, 0.6885, 0.3885], ["O", 0.1004, 0.3184, 0.5889], ["O", 0.0846, 0.4763, 0.3364], ["La", 0.4298, 0.6785, 0.7419], ["La", 0.6149, 0.0493, 0.2519], ["La", 0.8195, 0.1318, 0.796], ["O", 0.4379, 0.9259, 0.1786], ["O", 0.8978, 0.6455, 0.2789], ["O", 0.812, 0.774, 0.5186], ["La", 0.8947, 0.8635, 0.6829], ["O", 0.2015, 0.0356, 0.1009], ["O", 0.6197, 0.4871, 0.5648], ["O", 0.4342, 0.2975, 0.6541], ["O", 0.1405, 0.4305, 0.0291], ["O", 0.5848, 0.4469, 0.3385], ["La", 0.1374, 0.2996, 0.3897], ["La", 0.3852, 0.1948, 0.8097], ["Sc", 0.1998, 0.4685, 0.884], ["O", 0.1399, 0.5668, 0.5649], ["O", 0.2604, 0.729, 0.6997], ["O", 0.9252, 0.2995, 0.7887], ["O", 0.7412, 0.2487, 0.5996], ["O", 0.5966, 0.2259, 0.1536], ["La", 0.3921, 0.9801, 0.008], ["La", 0.7367, 0.3685, 0.4431], ["La", 0.7447, 0.6184, 0.6352], ["La", 0.3943, 0.1518, 0.53], ["Sc", 0.5196, 0.564, 0.4448], ["O", 0.9291, 0.9668, 0.3698], ["O", 0.3182, 0.3214, 0.4568], ["O", 0.3561, 0.5369, 0.8661], ["O", 0.4048, 0.6409, 0.3562], ["O", 0.9299, 0.6599, 0.6818], ["O", 0.6869, 0.8362, 0.1904], ["O", 0.1034, 0.5404, 0.7862], ["O", 0.8293, 0.4108, 0.2839], ["La", 0.0001, 0.0541, 0.2088], ["La", 0.0043, 0.4696, 0.1782], ["La", 0.0854, 0.9551, 0.9326], ["La", 0.7977, 0.2563, 0.1675], ["O", 0.7656, 0.2208, 0.9729], ["O", 0.7591, 0.4798, 0.7578], ["O", 0.1178, 0.1039, 0.3566], ["O", 0.715, 0.9791, 0.6379], ["O", 0.2678, 0.2347, 0.2452], ["O", 0.2234, 0.0795, 0.5991], ["La", 0.7966, 0.4028, 0.9184], ["La", 0.2927, 0.0315, 0.2752], ["O", 0.6683, 0.9606, 0.4038], ["La", 0.7951, 0.0821, 0.4978], ["O", 0.4123, 0.1712, 0.9901], ["La", 0.2815, 0.7175, 0.4896], ["La", 0.6039, 0.8448, 0.5354], ["O", 0.401, 0.5742, 0.5728], ["O", 0.9913, 0.0888, 0.8652], ["O", 0.737, 0.1911, 0.3523], ["O", 0.4188, 0.8225, 0.5765]]}, "run_times": ["r²SCAN and HSE06 on the channel's crystal in our DFT code (4 atoms): 11 s on 16 vCPUs (Intel Xeon).", "melt, quench and vibrations of the glass with PET-MAD, 6 runs (95 atoms): 1,626 to 1,825 s each on 4 vCPUs (AMD EPYC).", "r²SCAN relaxation of the glass in our DFT code, 6 runs (95 atoms): 167 to 710 s each on 16 vCPUs (AMD EPYC, Intel Xeon).", "levels of the glass in our DFT code, once with HSE06 and twice with dielectric-dependent PBE0, 6 runs (95 atoms): 281 to 521 s each on 16 vCPUs (AMD EPYC).", "melt and quench of the insulator on the channel with PET-MAD, 10 runs (277 atoms): 758 to 1,198 s each on 16 vCPUs (AMD EPYC, Intel Xeon).", "r²SCAN relaxation of the stack in our DFT code, 10 runs (367 atoms): 525 to 1,935 s each on 16 vCPUs (Intel Xeon)."]}